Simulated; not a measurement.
{"formula": "NiMnTe4", "space_group": "P2/m", "property": "orbital make-up of the electronic states", "method": {"name": "r²SCAN+rVV10, with Löwdin's projections of the states", "program": "our DFT code", "known_error": "In our tests on 61 crystals, our DFT code and VASP agreed within 0.05 eV on a centre and 1 point on a share nine times in ten, but another choice of orbitals often changes a share by 10 to 60% of itself, and typically moves a centre by 0.1 eV, or by 0.3 for an early metal's d and 0.7 for a metal's p."}, "notes": ["Our DFT code projects the states on free atoms' orbitals, made orthogonal by Löwdin's method, and our own script averages over energy, so counts and shares are approximate.", "A shell's centre is the mean energy of the middle 80% of its filled states, over all its element's atoms, and its marks are the means around their 10% and 90% points. Its count includes its share of the bonds, so a formally empty shell has one too.", "Energies are from the Fermi level, and states are counted down to −12 eV, or −17 for Te 5s and Te 5p. A shell may have gaps between its marks, so its centre is a mean and needn't be a level. Weight in a distant band can pull a mark far out, and the centre too.", "Densities of states are of both spins, and are converged to about 5%, except beside narrow peaks and in dips. Those at the Fermi level are averaged over about 0.1 eV, so beside a steep edge they take in its tail.", "The rest of the states lies in shells that aren't named, such as most elements' outer s, or in no orbital, as between the atoms. Most metals' empty p shells aren't projected on, so their neighbours' counts and shares take in part of that weight.", "These states are calculated without spin–orbit coupling, which would split Te 5p.", "The remaining notes are on the crystal's structure and ground state.", "r²SCAN+rVV10 can give a metal moments that are too large, or that the real one lacks, and can choose the wrong order."], "values": {"filled_shells": {"Ni 3d": {"electrons_per_atom": 8.8, "centre_eV": -2.53, "lower_mark_eV": -3.9, "upper_mark_eV": -1.5}, "Mn 3d": {"electrons_per_atom": 5.5, "centre_eV": -3.43, "lower_mark_eV": -4.7, "upper_mark_eV": -1.7}, "Te 5s": {"electrons_per_atom": 1.9, "centre_eV": -11.58, "lower_mark_eV": -12.8, "upper_mark_eV": -7.9}, "Te 5p": {"electrons_per_atom": 4.3, "centre_eV": -3.27, "lower_mark_eV": -5.5, "upper_mark_eV": -0.9}}, "states_at_the_fermi_level_per_eV_per_atom": 0.42, "mean_states_per_eV_per_atom_in_ranges_from_the_fermi_level": {"−1.5 to 0 eV": 0.53, "−0.3 to 0 eV": 0.4, "0 to 0.3 eV": 0.47, "0 to 1.5 eV": 0.67}, "shares_at_the_fermi_level_percent": {"Te 5p": 69, "Ni 3d": 14, "Mn 3d": 10, "Te 5s": 2, "the rest": 5}, "states_at_the_fermi_level_per_eV_per_atom_of_its_element": {"Ni 3d": 0.35, "Mn 3d": 0.25, "Te 5s": 0.015, "Te 5p": 0.43}}, "structure": {"cell": {"a": 5.582, "b": 3.889, "c": 6.769, "beta": 90.87}, "sites": [["Ni", "1a", 0, 0, 0], ["Mn", "1f", 0, 0.5, 0.5], ["Te", "2m", 0.2624, 0, 0.3278], ["Te", "2n", 0.2391, 0.5, 0.8493]], "relaxed_in": "r²SCAN+rVV10", "starting_structure": "a calculated one from the Alexandria database"}, "ground_state": {"method": "r²SCAN+rVV10", "program": "our DFT code", "energy_above_hull_meV_per_atom": 35, "magnetic_order": "ferromagnetic"}, "notes_on_the_results": {"notes": ["Within 1.5 eV of the Fermi level the density of states, per eV and atom and averaged over about 0.1 eV, is highest (0.97) at the upper end of that range. Within 1.5 eV of the Fermi level it is lowest (0.39) at −0.25 eV."]}, "run_times": {"this_property": ["Our DFT code, r²SCAN+rVV10 single point with density of states (6 atoms, 378 k-points, 2,040-point k-mesh for the density of states, spin-polarised): 73 s on 16 vCPUs (AMD EPYC)."]}}